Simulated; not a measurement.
{"formula": "MgZnSi2P4", "space_group": "I-4", "property": "Seebeck coefficient against doping and temperature", "of": {"carriers": "electrons"}, "method": {"name": "Boltzmann equation at a constant relaxation time, on HSE06's bands with spin–orbit coupling, as our own script fitted them to its levels and r²SCAN's", "program": "The DFT code and BoltzTraP2 26.3.1"}, "notes": ["BoltzTraP2 interpolated the bands from 299 k-points that symmetry leaves distinct, and misses further points near the edges by about 1 meV.", "Each mass is that of one parabolic band with as many electrons and the same conductivity or Seebeck coefficient.", "The values without an axis are for grains of all orientations side by side.", "While one sign of carrier conducts, the coefficient depends on how the relaxation time changes with energy, and not on its length. The second set of values has scattering in proportion to the density of states, which in doped crystals missed measurements by more, nearly always falling short, and sometimes had the wrong sign.", "Doping only moves the Fermi level in the static crystal's bands, which is crude at 10²¹ per cm³. Phonon drag and polarons are left out, and whether the crystal can be so doped or so heated isn't calculated.", "The remaining notes are on the crystal's structure and ground state.", "The gap in r²SCAN is typically 20 to 30% too narrow, by our tests."], "caution": "Some of these results are doubtful; see the notes after them.", "structure": {"cell": {"a": 5.525, "c": 10.435}, "sites": [["Mg", "2a", 0, 0, 0], ["Zn", "2c", 0, 0.5, 0.25], ["Si", "2b", 0, 0, 0.5], ["Si", "2d", 0, 0.5, 0.75], ["P", "8g", 0.2201, 0.2413, 0.6289]], "relaxed_in": "r²SCAN", "starting_structure": "a calculated one from the Open Quantum Materials Database"}, "values": {"net_doping_per_cm3": [1e+18, 1e+19, 1e+20, 1e+21], "seebeck_coefficient_microvolt_per_K": {"300 K": [-358, -172, -63, null], "600 K": [-464, -272, -136, -63], "900 K": [-551, -358, -198, -92]}, "seebeck_coefficient_with_scattering_by_density_of_states_microvolt_per_K": {"300 K": [-306, -130, -12, null], "600 K": [-394, -202, -44, -17], "900 K": [-450, -255, -84, -25]}, "seebeck_coefficient_by_axis_microvolt_per_K": {"a": {"300 K": [-356, -171, -60, null], "600 K": [-459, -267, -128, -62], "900 K": [-542, -348, -188, -93]}, "c": {"300 K": [-362, -177, -73, null], "600 K": [-479, -289, -161, -64], "900 K": [-580, -387, -226, -91]}}, "conductivity_over_relaxation_time_1e18_per_ohm_m_s": {"300 K": [0.082, 0.81, 7.3, null], "600 K": [0.078, 0.77, 7.2, 58], "900 K": [0.073, 0.73, 6.9, 57]}, "conductivity_over_relaxation_time_by_axis_1e18_per_ohm_m_s": {"a": {"300 K": [0.097, 0.95, 8.3, null], "600 K": [0.09, 0.89, 8.0, 56], "900 K": [0.082, 0.81, 7.5, 55]}, "c": {"300 K": [0.053, 0.52, 5.3, null], "600 K": [0.053, 0.53, 5.6, 64], "900 K": [0.056, 0.56, 5.9, 60]}}, "fermi_level_above_the_conduction_band_bottom_eV": {"300 K": [-0.04, 0.03, 0.2, null], "600 K": [-0.14, -0.01, 0.18, 0.5], "900 K": [-0.27, -0.09, 0.14, 0.48]}, "conductivity_mass_in_electron_masses": {"300 K": [0.34, 0.35, 0.39, null], "600 K": [0.36, 0.37, 0.39, 0.48], "900 K": [0.38, 0.39, 0.41, 0.5]}, "seebeck_mass_in_electron_masses": {"300 K": [0.35, 0.35, 0.46, null], "600 K": [0.4, 0.41, 0.58, 1.1], "900 K": [0.52, 0.54, 0.68, 1.1]}, "highest_power_factor_over_relaxation_time_1e10_W_per_m_K2_s": {"300 K": 7.4, "600 K": 24, "900 K": 48}, "doping_at_that_power_factor_per_cm3": {"300 K": 3e+20, "600 K": 5e+20, "900 K": 9e+20}, "seebeck_coefficient_at_that_power_factor_microvolt_per_K": {"300 K": -57, "600 K": -86, "900 K": -95}, "with_a_coefficient_of_at_least_100_microvolt_per_K": {"highest_power_factor_over_relaxation_time_1e10_W_per_m_K2_s": {"300 K": 2.5, "600 K": 23, "900 K": 48}, "doping_at_that_power_factor_per_cm3": {"300 K": 2e+19, "600 K": 3e+20, "900 K": 8e+20}, "seebeck_coefficient_at_that_power_factor_microvolt_per_K": {"300 K": -131, "600 K": -100, "900 K": -101}}, "gap_of_these_bands_eV": 2.01}, "ground_state": {"method": "r²SCAN", "program": "dft", "energy_above_hull_meV_per_atom": 16, "magnetic_order": "none"}, "notes_on_the_results": {"notes": ["The bands are r²SCAN's, corrected by a fit to HSE06's own levels at 56 k-points. Near the edges the fit misses a point that is left out of it by about 2 meV, on average.", "The bands have a gap of 2.01 eV, against a gap of 1.60 eV in r²SCAN with spin–orbit coupling.", "Within 0.3 eV of their bottom, the conduction bands have minima at Γ (one valley) and at a point near k = (0.17, 0, 1) (4 valleys, 0.25 eV higher). Here k is in the reciprocal axes of the conventional cell. Valleys with a barrier of under 15 meV between them count as one.", "A null Seebeck coefficient at one doping is where the Fermi level would lie over 0.5 eV beyond the gap, which wasn't calculated.", "The highest power factor is sought among the dopings of 10¹⁷ to 10²¹ per cm³ that give the coefficient the carriers' own sign, and leave the Fermi level within 0.5 eV of the gap. At 300, 600 and 900 K its coefficient is under 100 μV/K in size, so the carriers' own conduction of heat would leave a poor thermoelectric."], "on_the_method": {"known_error": "In our only tests with gaps over 1 eV in r²SCAN, on three oxides and TiCoSb, whose gaps reach 2.2 eV, it fell short of all 14 measured coefficients, typically by a third."}}, "run_times": {"this_property": ["r²SCAN+SOC single point with band energies, 3 runs (8 atoms, 4×4×4 k-mesh): from 13 s (bands at 39 k-points) to 26 s (bands at 183 k-points) on 16 vCPUs (AMD EPYC), summing to 63 s.", "r²SCAN+SOC single point with band energies, 2 runs (8 atoms, 4×4×4 k-mesh): 12 s (bands at 2 k-points) and 15 s (bands at 8 k-points) on 4 vCPUs (AMD EPYC).", "Gaussian-process model of a hybrid's correction to the bands, 3 runs: 2 to 5 s each on 4 vCPUs (AMD EPYC), summing to 11 s.", "HSE06+SOC single point with band energies, 2 runs (8 atoms, 32 k-points, light settings): 74 s (bands at 20 k-points) and 2.3 min (bands at 28 k-points) on 16 vCPUs (AMD EPYC).", "BoltzTraP2, band interpolation and Boltzmann transport (8 atoms, 16 bands, 299 irreducible k-points): 14 s on 4 vCPUs (AMD EPYC).", "BoltzTraP2, band interpolation and search for valleys (8 atoms, 16 bands, 299 irreducible k-points): 7 s on 4 vCPUs (AMD EPYC).", "Together these used 78 vCPU-minutes."]}}